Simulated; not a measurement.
{"formula": "Fr4HgAs2", "space_group": "R-3m", "property": "refractive index and optical absorption", "method": {"name": "r²SCAN+rVV10 by independent particles, moved to HSE06's gap, without excitons, local fields, phonons or spin–orbit coupling", "program": "dft", "known_error": "In our tests on 54 crystals with direct gaps over 1.2 eV, it missed the refractive index measured below the gap by 3% on average, while Abbe numbers were about a quarter too high, and absorption near the edge was often only half the measured."}, "notes": ["If p, d or f levels of Hg form a band edge, spin–orbit coupling mixes them, which can brighten a weak or forbidden transition, though not one that parity forbids, and can shrink the spread between polarisations.", "The remaining notes are on the crystal's structure and ground state.", "Nearly all the compounds of Fr from which the hull is built are copies of like elements' compounds, so a missing competing phase is likelier than usual."], "caution": "Some of these results are doubtful; see the notes after them.", "values": {"refractive_index_at_long_wavelengths": 2.48, "electronic_permittivity": 6.14, "refractive_index_at_589_nm": 3.2, "refractive_index_at_589_nm_by_polarisation": {"across c": 2.96, "along c": 3.66}, "birefringence_at_long_wavelengths": 0.409, "birefringence_at_589_nm": 0.705, "abbe_number": null, "onset_of_direct_absorption_at_1_per_μm_eV": 1.91, "onset_above_band_gap_eV": 1.09, "onset_of_direct_absorption_at_10_per_μm_eV": 2.3, "direct_absorption_at_589_nm_per_μm": 7.1, "efficiency_of_an_ideal_solar_cell_0.5_μm_thick_by_direct_absorption_percent": 9.2}, "structure": {"cell": {"a": 6.319, "c": 29.293}, "sites": [["Fr", "6c", 0, 0, 0.2081], ["Fr", "6c", 0, 0, 0.3781], ["Hg", "3a", 0, 0, 0], ["As", "6c", 0, 0, 0.085]], "relaxed_in": "r²SCAN+rVV10", "starting_structure": "a guess, made by putting other elements into another crystal's structure, with its cell estimated from like compounds, by learned potentials and a fit to DFT's volumes"}, "ground_state": {"method": "r²SCAN+rVV10", "program": "dft", "energy_above_hull_meV_per_atom": 0, "magnetic_order": "none"}, "notes_on_the_results": {"notes": ["Every transition is moved up by 0.37 eV, which makes the least direct gap 1.18 eV, as in HSE06. The band gap in HSE06 is 0.82 eV, and without phonons nothing is absorbed between the two.", "The transition across r²SCAN+rVV10's least direct gap, at Γ, is forbidden or nearly so: its Kane energy 2|p|²/m is under 0.01 eV. The first transition at that point whose mean Kane energy is 1 eV or more lies 0.72 eV higher.", "Direct absorption that is under 1 per μm, but can still matter in a thick piece, begins at the least direct gap of 1.18 eV.", "Some polarisation reaches 1 per μm at 1.90 eV, and at 2.09 eV all of them do, a spread of 0.19 eV. By axis, it is first reached at 1.90 eV across c and 2.09 eV along c.", "Up to 8 eV, the mean ε₂, smoothed by 0.1 eV, has peaks of 10 at 2.7 eV, 6.6 at 4.0 eV and 4.4 at 6.4 eV.", "Light of 589 nm lies above the direct gap, so the index there is the real part of a complex one, which we haven't tested and which can change fast with the wavelength. The mean index rises by 0.4488 from 656 to 486 nm, for an Abbe number of 4.9, which doesn't count, since the crystal absorbs at or near those wavelengths.", "Sunlight (AM1.5G) offers 53.1 mA/cm² above the band gap of 0.82 eV, of which a film 500 nm thick on a mirror, with no reflection at its front, absorbs 19.6 by direct transitions. With only the radiative loss of a perfect absorber with that gap, a film's efficiency would be 9.2%. With so indirect a gap a real film also absorbs with a phonon's help, as silicon does, and could be far more efficient.", "Spin–orbit coupling, which is left out, narrows the least direct gap by 0.14 eV, and may move the onsets by as much.", "The onsets share the error of HSE06's gap. In our tests on 27 semiconductors to which it gave under 1 eV, HSE06 missed the measured gap by 0.2 eV on average.", "The remaining notes are on the crystal's structure and ground state.", "In r²SCAN+rVV10, a gap as narrow as this crystal's is often half the real one, or less."]}, "run_times": {"this_property": ["HSE06 single point with band energies (7 atoms, 49 k-points, bands at 2 k-points): 18 s on 32 vCPUs (Intel Xeon).", "r²SCAN+rVV10 single point with independent-particle optics, 2 runs (7 atoms, 108 k-points): 49 s (1 k-point for the optics, 14 empty bands) and 17 min (56 empty bands, k·p interpolation between the k-points) on 4 vCPUs (Intel Xeon).", "Together these used 82 vCPU-minutes."]}}